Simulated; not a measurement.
{"formula": "MgSc2HfN4", "space_group": "P2/m", "property": "band gap under pressure", "method": {"name": "r²SCAN, from cells of slightly less and more volume with the shape and atoms relaxed, at 0 K", "program": "dft", "known_error": "In our tests of r²SCAN on nine mostly stiff crystals without moments, the gap's dE/d ln V was on average 1.0 eV from the measured one and its dE/dP 7 meV per GPa, though a soft crystal's error per GPa can be many times that."}, "notes": ["The slopes leave out spin–orbit coupling, which can change them."], "caution": "The crystal's structure or ground state is in some doubt; see the notes after the results.", "values": {"gap_slope_with_pressure_meV_per_GPa": -9.4, "gap_slope_with_log_volume_eV": 2.0, "least_direct_gap_slope_with_log_volume_eV": 2.0, "hydrostatic_bulk_modulus_GPa": 212}, "structure": {"cell": {"a": 5.462, "b": 3.182, "c": 5.478, "beta": 109.05}, "sites": [["Mg", "1a", 0, 0, 0], ["Sc", "1f", 0, 0.5, 0.5], ["Sc", "1g", 0.5, 0, 0.5], ["Hf", "1e", 0.5, 0.5, 0], ["N", "2m", 0.2563, 0, 0.754], ["N", "2n", 0.2582, 0.5, 0.2519]], "relaxed_in": "r²SCAN", "starting_structure": "a calculated one from the Alexandria database"}, "ground_state": {"method": "r²SCAN", "program": "dft", "energy_above_hull_meV_per_atom": 28, "band_gap_eV": 0.15, "band_gap_with_spin_orbit_eV": 0.15, "magnetic_order": "none"}, "notes_on_the_results": {"notes": ["With 1% less and more volume (steps of 0.01 in ln V), and the shape and atoms relaxed, the pressure changes by +2.16 and −2.08 GPa, which is a bulk modulus of 212 GPa. Each 1% of volume changes a by 0.34%, b by 0.34% and c by 0.31%, and the angles too.", "The r²SCAN gap changes by −20 meV when squeezed and by +20 meV when stretched, so dE/d ln V is 2.00 eV and dE/dP is −9.4 meV per GPa.", "The gap stays direct, so the least direct gap has nearly the same slope.", "The remaining notes are on the crystal's structure and ground state.", "In r²SCAN, a gap as narrow as this crystal's is often half the real one, or less."]}, "run_times": {"this_property": ["r²SCAN relaxation in a fixed cell, 7 runs (8 atoms, 420 k-points): from 6 s (1 step) to 14 s (3 steps) on 16 vCPUs (AMD EPYC), summing to 70 s.", "r²SCAN single point with band energies, 3 runs (8 atoms, 250 k-points): from 6 s (bands at 342 k-points) to 7 s (bands at 326 k-points) on 16 vCPUs (AMD EPYC), summing to 19 s.", "Together these used 24 vCPU-minutes."]}}